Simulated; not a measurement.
{"formula": "Mg4VPt5", "space_group": "P4/mmm", "property": "plasma frequency and Fermi velocity", "method": {"name": "r²SCAN", "program": "The DFT code and BoltzTraP2 26.3.1", "known_error": "In our tests on 28 metals, its plasma frequencies missed the measured ones by 13% in the median and were mostly too high, most of all in the magnets Fe and FeSn, at 1.7 and 2.6 times the measured."}, "notes": ["BoltzTraP2 interpolated the bands from 843 irreducible k-points. The sums over the Fermi surface are at 300 K, without spin–orbit coupling, averaged over magnetic domains. The plasma frequency is Drude's, unscreened. All electrons are taken to have one mean free path λ, which isn't calculated. Correlations that make electrons heavier are left out.", "These are the figures of the magnetic order that is given, and can change much with that order.", "The remaining notes are on the crystal's structure and ground state.", "r²SCAN can give a metal moments that are too large, or that the real one lacks, and can choose the wrong order."], "values": {"plasma_frequency_eV": 4.05, "rms_fermi_velocity_1e5_m_per_s": 5.34, "resistivity_times_mean_free_path_1e-16_ohm_m2": 17.8, "lowest_plasma_frequency_eV": 3.04, "highest_plasma_frequency_eV": 4.47, "resistivity_times_mean_free_path_along_best_axis_1e-16_ohm_m2": 15.0, "resistivity_times_mean_free_path_along_worst_axis_1e-16_ohm_m2": 28.5}, "structure": {"cell": {"a": 2.913, "c": 18.019}, "sites": [["Mg", "2g", 0, 0, 0.2011], ["Mg", "2g", 0, 0, 0.4003], ["V", "1a", 0, 0, 0], ["Pt", "1d", 0.5, 0.5, 0.5], ["Pt", "2h", 0.5, 0.5, 0.0969], ["Pt", "2h", 0.5, 0.5, 0.3005]], "relaxed_in": "r²SCAN", "starting_structure": "a calculated one from the Alexandria database"}, "ground_state": {"method": "r²SCAN", "program": "dft", "energy_above_hull_meV_per_atom": 31, "magnetic_order": "antiferromagnetic"}, "notes_on_the_results": {"notes": ["The plasma frequency is 4.47 eV in the ab plane and 3.04 along c, with a root mean square of 4.05. On their own k-mesh, these sums have 0.34 states per eV and atom at the Fermi level.", "The resistivity times λ is 15.0 × 10⁻¹⁶ Ω m² in the ab plane and 28.5 along c, with a harmonic mean of 17.8."]}, "run_times": {"this_property": ["r²SCAN single point with band energies, 10 runs (20 atoms, 308 k-points, spin-polarised): from 44 s (bands at 60 k-points) to 1.9 min (bands at 320 k-points) on 16 vCPUs (AMD EPYC), summing to 12 min.", "BoltzTraP2, band interpolation and Boltzmann transport, 4 runs (20 atoms, 28 bands): from 7 s (140 irreducible k-points) to 16 s (843 irreducible k-points) on 4 vCPUs (AMD EPYC), summing to 45 s.", "Together these used 3.3 vCPU-hours."]}}